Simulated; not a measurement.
{"step": "SiH2Cl2* → SiH2Cl* + Cl*", "covered_by": "Ni*, 9 in the cell, or 7.8 a nm²", "face": "NiSi(111)", "about": "Part of a network of reactions for the thermal atomic layer deposition of NiSi on itself. The slab was cut from the crystal at rev-vdW-DF2's lattice (a = 5.156, b = 3.364, c = 5.600 Å), and is 8.2 Å thick, with its lowest 57% of atoms held and Ni and Si outermost. In rev-vdW-DF2 it had the lowest surface energy, by only 1 to 3%, of 39 endings of 9 low-index faces that aren't polar, each in its smallest cell, at chemical potentials midway between those of the film's equilibria with its two neighbouring solids. In rev-vdW-DF2's tests of this slab with Cl, CO and an adatom, a finer k-mesh than the energies' moved an energy of adsorption by up to 0.01 eV (0.8%), a wider cell (where the site was the same) by 0.009 eV (0.7%), and more held layers by 0.03 eV (2.3%), where the percentages are of those energies' mean size.", "method": "Plane-wave PAW DFT in our DFT code. rev-vdW-DF2 made the structures and vibrations, from starts that learned potentials proposed, and r²SCAN+rVV10, optB88-vdW and RPBE are single points on those structures. optB88-vdW is close kin to rev-vdW-DF2, so their agreement shows little. RPBE has no dispersion, so it binds large fragments too weakly, to the slab and to each other. A star marks what is adsorbed. Energies are electronic, with no zero-point energy unless they say so. PET-MAD ran with D3 dispersion. The slab is Ni42Si48, with its lowest 51 atoms held, in a cell of 1.16 nm² by 25 Å, with a dipole correction. Its k-mesh is 2×2 shifted for structures and 3×3 shifted for energies, which are extrapolated from a Gaussian smearing of 0.2 eV. Each energy had a search for lower electronic states. rev-vdW-DF2's also tested for a magnet, and the other methods have spin only where it found one. But r²SCAN+rVV10, which favours magnets, was tried with spin on this layer in any case. In a bond or a structure the slab's atoms are marked (s) and the layer's (l), and z is from the slab's highest atom under the layer alone. Atoms count as bonded within 1.22 times the sum of their covalent radii plus 0.1 Å, and hollows of different stacking aren't told apart. Wavenumbers are with the slab held still, so by the reduced mass the stretch of a bond to one of its atoms is too low, by up to about half where that atom is much the lighter. The layer is held still too, so the stretch of a heavy atom's bond to one of its light atoms can be several times too low. The layer serves as the surface. Its atoms stay near their places in the lowest arrangement found in which all touch the slab, and none of the slab's moves by over about 1.8 Å. Each energy is taken against that layer alone. Whatever the equation names is added to the whole layer. Whether such a layer would form, or last at a process's temperature, isn't tested here. Each reactant and product is at its lowest found, in a cell of its own with the whole layer.", "the_layer_alone_in_rev-vdW-DF2": {"copies_by_their_bonds": {"Ni to 1 Ni and 3 Si": 6, "Ni to 2 Ni and 3 Si": 3}, "contacts_of_bonding_length_between_copies": {"Ni–Ni": 9}}, "search": "The learned potential PET-MAD began 18 scans and 40 guesses with the bonds half made, and refined the lowest. DFT tried 2 of its lowest paths, and a lower one may exist. Moves between sites are taken to be faster than the step.", "known_errors": ["Against 15 barriers of small molecules on Ru, Rh, Ir and NiAl, derived from measurements (three are those of functionals that match molecular beams, one of them RPBE), the mean absolute error was 0.41 eV (46% of the mean size) in rev-vdW-DF2, 0.50 (55%) in r²SCAN+rVV10, 0.35 (39%) in optB88-vdW and 0.16 (18%) in RPBE. On average rev-vdW-DF2 put the 7 from the gas 0.56 eV (77%) too low, the 5 splittings on the surface 0.29 eV (31%) too low and the 3 recombinations 0.28 eV (22%) too high. In rev-vdW-DF2, 29 differences between them of over 0.2 eV (0.87 on average) were 58% off, and 86% had the right sign. So rev-vdW-DF2 missed our pass mark (0.2 eV and 25%, with differences under 50% off and 85% right in sign). RPBE met it. Trends between faces are barely tested. No measured case had a halogen, a precursor or a large ligand, or was on Mo or a silicide.", "That check is of clean faces. Among spectators only two values were checked, water's binding among O on Ru and CO's barrier to burning among O on Rh (with 0.44 of a layer, against the measured 0.5), and the mean absolute error was 0.18 eV (20% of the mean size) in rev-vdW-DF2, 0.33 (37%) in r²SCAN+rVV10, 0.18 (21%) in optB88-vdW and 0.27 (30%) in RPBE. These are too few for a pass.", "A lower arrangement may exist. A fragment that is no step's reactant has seldom had such a start.", "Of 161 random states and tops on covered faces, a search twice as long from another seed found one lower by over 0.1 eV for 29 (18%), by 1.12 eV at most, and only a higher one for 25. It found one for 1 of the 2 that had none.", "In 14 random cases with no spin in the narrower cells, VASP's r²SCAN+rVV10 gave the saddles' heights over their two ends within 0.008 eV of this program's on average (1.0% of their mean size), and 0.04 eV at worst."], "outcome": "The top is a saddle that was converged on DFT's forces, with a negative curvature along its mode. DFT relaxations from its two sides gave the structures before and after it. Those could stop at 0.05 eV/Å, so either may be a shelf and no true minimum. The Si–Cl distance is already 2.73 Å in the minimum before this saddle, which is past what counts as a bond. ", "reaction_energy_eV": {"covered": {"rev-vdW-DF2": -0.86, "r²SCAN+rVV10": -0.92, "optB88-vdW": -0.84, "RPBE": -0.64, "range": "0.28 eV, 34% of their mean size (0.08 eV without RPBE)", "signs": "agree"}, "clean": {"rev-vdW-DF2": -1.33, "r²SCAN+rVV10": -1.51, "optB88-vdW": -1.31, "RPBE": -1.21}}, "in_rev-vdW-DF2": {"apart": {"SiH2Cl2*": "Cl to 1 Ni; Si to 2 Ni; H to 1 Ni (×2)", "Cl*": "Cl to 2 Ni", "SiH2Cl*": "Si to 3 Ni; H to 1 Ni; Cl to 1 Ni"}, "along_the_path": {"before": {"eV_against_the_top_on_the_structures_mesh": -0.07, "parting_Si2–Cl5_Å": 2.73, "bonded": "Si to 2 Ni; H to 1 Ni; Cl to 2 Ni"}, "top": {"eV_against_the_top_on_the_structures_mesh": 0.0, "parting_Si2–Cl5_Å": 2.96, "bonded": "Si to 2 Ni and 1 Si; H to 1 Ni; Cl to 2 Ni"}, "after": {"eV_against_the_top_on_the_structures_mesh": -0.01, "parting_Si2–Cl5_Å": 3.09, "bonded": "Cl to 1 Ni; Si to 2 Ni and 1 Si; H to 1 Ni; Cl to 2 Ni"}}, "at_the_top": {"bonds_to_the_slab_Å": {"Si2–Ni(l)": [2.19, 2.37], "Si2–Si(s)": [2.84], "H4–Ni(l)": [1.62], "Cl5–Ni(l)": [2.19, 2.36]}, "own_bonds_Å": {"Cl1–Si2": 2.16, "Si2–H3": 1.49, "Si2–H4": 1.68}, "bader_charge_e": -0.46, "bader_charges_e": {"Cl1": -0.73, "Si2": 1.86, "H3": -0.6, "H4": -0.47, "Cl5": -0.51}, "work_function_eV": {"the_layer_alone": 4.85, "with_it": 5.07}, "wavenumbers_cm-1": "16i 45 68 141 146 212 260 304 414 465 625 732 1098 1546 2175", "structure_Å": "Cl1 0.00 0.00 2.83; Si2 -2.09 -0.45 2.52; H3 -2.58 -0.34 3.92; H4 -2.09 -2.11 2.30; Cl5 -3.58 2.10 2.65; Si(s) -1.40 -0.30 -0.23; Ni(l) -3.27 0.67 0.80; Ni(l) -2.73 -1.73 0.87; Ni(l) -3.19 3.20 0.80"}}, "notes": ["SiH2Cl2* is bound differently on the clean face (no bond to the slab), so the two faces' values are of unlike states.", "On the clean face, the saddle's mode hardly changes the reacting Si–Cl distance, so it's mainly another motion, such as a turn, a slide or an approach to the slab.", "The two faces' tops are bound in unlike ways, so their difference includes a change of path.", "Where a top lies below the reactants or the products, the barrier is only the rise to the higher of those."], "doubts": ["Some of these results are doubtful; see the notes after them."], "notes_on_the_results": {"doubts": ["SiH2Cl2* has a pose 0.26 eV lower in rev-vdW-DF2 that counts as broken, though its Si–Cl distance is only 2.73 Å, so its energy depends on where a bond is taken to end.", "In rev-vdW-DF2 2 of 3 starts of SiH2Cl2* didn't stay as they were. The lowest of those became SiH2Cl* + Cl*, 0.26 eV below the given state, which may be short-lived.", "On PET-MAD 89 of 112 starts of SiH2Cl2* broke up, so it may split as it lands. Its state is only the lowest that stayed whole.", "In rev-vdW-DF2 1 of 5 starts of SiH2Cl* didn't stay as they were. The lowest of those became SiHCl* + H*, 0.14 eV above the given state, which may be short-lived."]}, "run_times": ["a search for a fragment's layers with the learned potential PET-MAD (117 atoms): 2,787 s on 16 vCPUs (AMD EPYC).", "anneals by molecular dynamics, and relaxations with a learned potential, and not DFT (99 atoms): 106 s on one shared H100.", "relaxations with a learned potential, and not DFT (99 atoms): 1 s on one shared H100.", "rev-vdW-DF2 relaxation of a slab in our DFT code, 5 runs (99 atoms): 59 to 168 s each on 16 vCPUs (AMD EPYC).", "rev-vdW-DF2 single point on a slab in our DFT code, with a search for lower electronic states, 3 runs (99 to 104 atoms): 52 to 886 s each on 16 vCPUs (AMD EPYC, Intel Xeon).", "a search for a fragment's poses with the learned potential PET-MAD (104 atoms): 856 s on 16 vCPUs (AMD EPYC).", "a search for a step's saddles with the learned potential PET-MAD (104 atoms): 1,625 s on 16 vCPUs (AMD EPYC).", "rev-vdW-DF2 search for a saddle and its ends in our DFT code, with the learned potential PET-MAD choosing the steps, 3 runs (104 atoms): 251 to 2,772 s each on 16 vCPUs (AMD EPYC).", "r²SCAN+rVV10 single point on a slab in our DFT code, with a search for lower electronic states, 3 runs (99 to 104 atoms): 136 to 349 s each on 16 vCPUs (AMD EPYC, Intel Xeon).", "optB88-vdW single point on a slab in our DFT code, with a search for lower electronic states, 2 runs (99 to 104 atoms): 50 to 61 s each on 16 vCPUs (AMD EPYC).", "RPBE single point on a slab in our DFT code, with a search for lower electronic states, 2 runs (99 to 104 atoms): 71 to 98 s each on 16 vCPUs (AMD EPYC, Intel Xeon).", "rev-vdW-DF2 relaxation of a held top in our DFT code, with the learned potential PET-MAD choosing the steps (104 atoms): 178 s on 16 vCPUs (AMD EPYC).", "r²SCAN+rVV10 single point on a slab in our DFT code, with a search for lower electronic states (104 atoms): 407 s on 32 vCPUs (Intel Xeon).", "rev-vdW-DF2 force constants of an adsorbate by finite differences in our DFT code (104 atoms): 454 s on 16 vCPUs (AMD EPYC)."]}